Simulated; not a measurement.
{"formula": "MgCdTeSe", "space_group": "R3m", "property": "point defect", "of": {"defect": "interstitial H"}, "method": {"name": "HSE06 supercell at one k-point, with the atoms held where r²SCAN+rVV10 left them after a search in PBEsol, and corrected for its size", "program": "VASP 6.6.1, with our DFT code for the band gap and the permittivities, and pydefect 0.10.1 for the correction", "known_error": "Hydrogen's levels were 0.09 eV from measured ones on average in eight semiconductors."}, "notes": ["Charges from +1 to −1 were calculated, in a supercell of 48 atoms whose images lie 11.7 Å apart. There, at one mean-value k-point, away from Γ, VASP relaxed eleven defect structures with PBEsol, and then, with r²SCAN+rVV10, the best at each charge that the defect held. A relaxation stops, often at its first step in the second functional, once it is predicted to gain under 4 meV more in the first or 8 meV in the second, and that gain is counted. One that runs out of steps may have up to 50 meV left. The size correction (after Kumagai and Oba) uses a static permittivity of 8.5.", "Only its likeliest places were calculated, so a lower one may have been missed. Only the nearest neighbours are listed, so longer bonds may be left out.", "The remaining notes are on the crystal's structure and ground state.", "The gap in r²SCAN+rVV10 is typically 20 to 30% too narrow, by our tests.", "With spin–orbit coupling a gap in r²SCAN+rVV10 is usually too narrow, so it needn't be nearer the real one than the gap without."], "structure": {"cell": {"a": 4.409, "c": 21.656}, "sites": [["Mg", "3a", 0, 0, 0], ["Cd", "3a", 0, 0, 0.4864], ["Te", "3a", 0, 0, 0.8709], ["Se", "3a", 0, 0, 0.364]], "relaxed_in": "r²SCAN+rVV10", "starting_structure": "a calculated one from the Alexandria database"}, "values": {"host_band_gap_eV": 1.83, "stable_charges": [1, -1], "transition_levels": [{"charges": "+1/-1", "above_valence_band_eV": 0.92, "below_conduction_band_eV": 0.91}]}, "ground_state": {"method": "r²SCAN+rVV10", "program": "our DFT code", "energy_above_hull_meV_per_atom": 72, "magnetic_order": "none"}, "notes_on_the_results": {"notes": ["VASP then ran HSE06 on four of the defect's structures and on the perfect cell, with the atoms held. Those are the states that were stable in r²SCAN or might become so, and the hybrid hasn't tested any other charge. The valence-band top is the perfect cell's highest level, moved by r²SCAN's step from its k-point to the true top, and the gap of 1.8 eV is HSE06's by our DFT code. These values leave out spin–orbit coupling, which narrows the ground state's gap by 0.26 eV.", "As the Fermi level rises through the gap, the defect's charge goes from +1 to −1. (+1/−1) lies 0.92 eV above the valence-band top and 0.91 eV below the conduction-band bottom. It takes more than one electron at once (negative U), and there the charge 0 lies 0.81 eV higher by a hydrogen-like estimate.", "Counting from the valence-band top, the study from r²SCAN+rVV10's energies, in the same gap, has (+1/−1) at 0.79 eV.", "At a charge of +1, it has 1 Se at 1.49 Å, and one Cd atom has moved 1.0 Å away from it. At a charge of −1, it has 3 Mg at 2.03 to 2.06 Å."]}, "run_times": {"this_property": ["Our DFT code, r²SCAN single point, 2 runs (4 atoms): 7 s (108 k-points) and 10 s (338 k-points) on 4 vCPUs (AMD EPYC).", "Our DFT code, r²SCAN single point with band energies, 2 runs (4 atoms, 108 k-points): 6 s (bands at 3 k-points) and 11 s (bands at 68 k-points) on 4 vCPUs (AMD EPYC).", "Our DFT code, HSE06 single point (4 atoms, 108 k-points): 18 s on 16 vCPUs (AMD EPYC).", "Our DFT code, r²SCAN single point with band energies (4 atoms, 196 k-points, bands at 4 k-points): 11 s on 4 vCPUs (Intel Xeon Platinum 8124M).", "Our DFT code, r²SCAN DFPT Γ-point phonons, permittivity and Born charges with their ground state (4 atoms, 108 k-points, 256-point k-mesh for the density and further k-points of its own for the field's response): 78 s on 4 vCPUs (Intel Xeon 6975P-C).", "pydefect, finite-size charge corrections, 16 runs: 2 to 3 s each on 4 vCPUs, summing to 35 s.", "Its runs, timed or not, include those on the perfect crystal, and the semilocal search for the defect's structures."]}}